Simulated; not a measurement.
{"formula": "Cd2GeSiP4", "space_group": "I-4", "property": "second-order optical susceptibility", "method": {"name": "r²SCAN perturbation theory to third order, for the electrons at low frequency with the ions held", "program": "The DFT code, with our own scripts for the figures over directions", "known_error": "In our tests on 17 crystals with gaps over 1.5 eV in r²SCAN, a main entry was typically 15% from the one measured with infrared light and at worst 3 times it, in NaNO₂, and small entries were far rougher."}, "notes": ["The response has local fields but no excitons, and keeps r²SCAN's own gap, which is about 1.6 eV on its k-mesh, though a mesh can miss the band edges.", "d is half of χ⁽²⁾, in Voigt's notation with x, y and z along a, b and c. Symmetry, and Kleinman's at low frequency, gives the entries that aren't listed, and all change sign in the inverted crystal.", "A powder's d is Kurtz and Perry's root mean square over orientations, which ignores phase matching. The largest d is a size, without its sign.", "Miller's ratio is the powder's d over the cube of the mean linear susceptibility.", "The remaining notes are on the crystal's structure and ground state.", "The gap in r²SCAN is typically 20 to 30% too narrow, by our tests."], "caution": "Some of these results are doubtful; see the notes after them.", "structure": {"cell": {"a": 5.73, "c": 10.643}, "sites": [["Cd", "2a", 0, 0, 0], ["Cd", "2c", 0, 0.5, 0.25], ["Ge", "2b", 0, 0, 0.5], ["Si", "2d", 0, 0.5, 0.75], ["P", "8g", 0.2101, 0.256, 0.628]], "relaxed_in": "r²SCAN", "starting_structure": "a calculated one from the Open Quantum Materials Database"}, "values": {"powder_d_pm_per_V": 84.6, "largest_d_with_pump_and_harmonic_polarised_alike_pm_per_V": 116, "light_polarised_for_that_d": "at θ = 55° from z and φ = −41° from x", "d_pm_per_V": {"d14": 99.1, "d31": -13.8}, "refractive_indices_for_light_polarised": {"across c": 3.2, "along c": 3.186}, "miller_ratio_pm_per_V": 0.108}, "ground_state": {"method": "r²SCAN", "program": "dft", "energy_above_hull_meV_per_atom": 0, "magnetic_order": "none"}, "notes_on_the_results": {"notes": ["The k-points, the basis and the real-space grids leave an error of up to about 23% of the largest entry of χ⁽²⁾. That is the program's own bound, whose part from the k-points was 2 to 25 times the true error in our tests."]}, "run_times": {"this_property": ["r²SCAN DFPT Raman tensors and χ⁽²⁾ with their ground state, 2 runs (8 atoms, 8×8×8 k-mesh for the field's response in a reduced basis): 9.2 min (4×4×4 k-mesh) and 9.4 min (6×6×6 k-mesh) on 16 vCPUs (AMD EPYC)."]}}